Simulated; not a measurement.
{"formula": "Mn4Pd5Cu", "space_group": "Pmmm", "property": "Bader charges", "method": {"name": "r²SCAN, with Bader's analysis of the density", "program": "our DFT code", "known_error": "In our tests on over 100 crystals, our DFT code's and VASP's mean charges of an element differed by 0.01 e in the median, and by about 0.3 e at most, in perchlorates, where our DFT code's match a calculation with all the electrons."}, "notes": ["Sites are numbered by element in the order of the structure's list, and are given only where an element's atoms differ by 0.05 e or more.", "A Bader charge is not an oxidation state: in a salt it's usually smaller, and in an alloy it also counts how the atoms share the space.", "Our own script averages the atoms' charges, and gives any maximum of the density on a bond between two like atoms of a non-metal or metalloid to those atoms.", "Electrons between the atoms, as in an electride, count as an atom's unless the density has a maximum there.", "The remaining notes are on the crystal's structure and ground state.", "r²SCAN can give a metal moments that are too large, or that the real one lacks, and can choose the wrong order.", "r²SCAN's large moments on Mn made several metals' volumes over 5% too large in our tests."], "caution": "The crystal's structure or ground state is in some doubt; see the notes after the results.", "structure": {"cell": {"a": 2.848, "b": 3.577, "c": 14.172}, "sites": [["Mn", "2q", 0, 0, 0.102], ["Mn", "2q", 0, 0, 0.307], ["Pd", "1f", 0.5, 0.5, 0], ["Pd", "2t", 0.5, 0.5, 0.2019], ["Pd", "2t", 0.5, 0.5, 0.403], ["Cu", "1c", 0, 0, 0.5]], "relaxed_in": "r²SCAN", "starting_structure": "a calculated one from the Alexandria database"}, "values": {"mean_charges_e": {"Mn": 0.81, "Pd": -0.67, "Cu": 0.14}, "charges_of_unlike_sites_e": {"Pd1": -0.78, "Pd2": -0.76, "Pd3": -0.54}, "mean_basin_volumes_Å3": {"Mn": 11.3, "Pd": 17.5, "Cu": 11.8}}, "ground_state": {"method": "r²SCAN", "program": "our DFT code", "energy_above_hull_meV_per_atom": 0, "magnetic_order": "antiferromagnetic"}, "notes_on_the_results": {"notes": ["The remaining notes are on the crystal's structure and ground state.", "The crystal's relaxation began in space group P4/mmm with 10 atoms in the primitive cell, and didn't keep that symmetry.", "Against the structure on which the magnetic orders were first compared, the lowest one's relaxation strains the crystal by up to 12.7%."]}, "run_times": {"this_property": ["Our DFT code, r²SCAN single point with Bader charges (20 atoms, 308 k-points, spin-polarised): 2.0 min on 16 vCPUs (AMD EPYC)."]}}